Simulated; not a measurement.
{"formula": "Ca2Au2In", "space_group": "Immm", "property": "Mössbauer parameters", "of": {"nucleus": "197Au"}, "method": {"name": "r²SCAN", "program": "dft", "known_error": "Those of linear gold(I) were 11 to 38% too small, and those of square-planar gold(III) up to 1.9 mm/s off, most of all where the measured one is near zero."}, "notes": ["Spin–orbit coupling is left out, which can move the gradients at and beside Au and In. In our tests it moved some heavy elements' by next to nothing, and Bi's in Bi₂Se₃ by over half.", "The line was fitted to shifts from −1.47 to +2.45 mm/s, so one outside that range may be further off."], "values": {"sites": {"Au": {"isomer_shift_mm_per_s": null, "quadrupole_splitting_mm_per_s": 2.72, "Vzz_1e21_V_per_m2": 25.0, "asymmetry": 0.38, "Vzz_axis": "along c"}}}, "structure": {"cell": {"a": 4.428, "b": 6.338, "c": 8.778}, "sites": [["Ca", "4i", 0, 0, 0.2963], ["Au", "4g", 0, 0.2818, 0], ["In", "2b", 0, 0.5, 0.5]], "relaxed_in": "r²SCAN", "starting_structure": "a calculated one from the Alexandria database"}, "ground_state": {"method": "r²SCAN", "program": "dft", "energy_above_hull_meV_per_atom": 39, "magnetic_order": "none"}, "notes_on_the_results": {"notes": ["The parameters are for atoms at rest. Velocities are for the γ ray of 77.3 keV. The splitting has the sign of eQVzz, for the ground level's tabulated quadrupole moment Q of +547 mb (Stone, IAEA, INDC(NDS)-0833, 2021).", "At Au the isomer shift comes out as +5.26 mm/s.", "By Löwdin's projections in the DFT code, Au's d orbitals hold 9.69 electrons, and dxy + dx²−y² − (dxz + dyz)/2 − dz² is −0.02, with z along the axis of Vzz. These counts move charge from anions to cations, so they compare only between sites with like neighbours, and to about 0.03 electron. A positive imbalance makes Vzz more positive, but uneven p orbitals, which aren't counted, often outweigh it.", "The isomer shift is against a source in Pt, from the density at the nucleus by a straight line that is fitted to the measured shifts of 12 sites. It misses those by nearly a fifth of their range, so the shift isn't given as a value.", "The remaining notes are on the crystal's structure and ground state.", "Another structure of this formula, one from Alexandria in space group P4/mbm, lies 7 meV per atom below the crystal."]}, "run_times": {"this_property": ["r²SCAN single point with electric field gradients (5 atoms, 3,200 k-points): 1.8 min on 4 vCPUs (Intel Xeon).", "r²SCAN single point with electric field gradients on a coarser k-mesh as a check (5 atoms, 1,600 k-points): 24 s on 4 vCPUs (Intel Xeon).", "r²SCAN single point (5 atoms, 768 k-points): 15 s on 4 vCPUs (AMD EPYC).", "Together these used 9.6 vCPU-minutes."]}}